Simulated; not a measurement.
{"formula": "C15H13F", "space_group": "Cc", "property": "point defect", "of": {"defect": "O on F's site"}, "method": {"name": "r²SCAN+rVV10 supercell at one k-point, searched from several starting structures in PBEsol, corrected for its size, and set against HSE06's band edges", "program": "VASP 6.6.1, with our DFT code for the band edges and the permittivity, our DFT code for the search for higher spins, and pydefect 0.10.1 for the correction", "known_error": "Twenty-four acceptors' levels were 0.26 eV from measured ones on average, and mostly too deep; formation energies were 0.5 eV off for Schottky and Frenkel pairs, nearly all in halides, and a like calculation of neutral oxygen vacancies was 0.8 eV off."}, "notes": ["Charges from +1 to −1 were calculated, in a supercell of 116 atoms whose images lie 9.4 Å apart. There, at one mean-value k-point, away from Γ, VASP relaxed nine defect structures with PBEsol, and then, with r²SCAN+rVV10, the best at each charge that the defect held. A relaxation stops, often at its first step in the second functional, once it is predicted to gain under 4 meV more in the first or 8 meV in the second, and that gain is counted. One that runs out of steps may have up to 50 meV left. The size correction (after Kumagai and Oba) uses a static permittivity of 2.8 to 3.3 by axis.", "The remaining notes are on the crystal's structure and ground state.", "In a crystal of molecules, the gap in r²SCAN+rVV10 was typically 35 to 45% narrower than by G₀W₀ in our tests."], "caution": "Some of these results are doubtful; see the notes after them.", "structure": {"cell": {"a": 7.68, "b": 17.236, "c": 8.01, "beta": 92.86}, "sites": [["C", "4a", 0, 0.0322, 0], ["C", "4a", 0.0069, 0.2703, 0.5576], ["C", "4a", 0.0523, 0.0901, 0.1128], ["C", "4a", 0.1819, 0.2661, 0.5575], ["C", "4a", 0.2371, 0.1378, 0.7001], ["C", "4a", 0.2416, 0.3942, 0.4235], ["C", "4a", 0.2718, 0.1904, 0.5732], ["C", "4a", 0.291, 0.3361, 0.5386], ["C", "4a", 0.3241, 0.0671, 0.7116], ["C", "4a", 0.3456, 0.4591, 0.4036], ["C", "4a", 0.3718, 0.291, 0.0524], ["C", "4a", 0.3987, 0.1708, 0.4608], ["C", "4a", 0.4499, 0.3443, 0.6307], ["C", "4a", 0.4456, 0.0472, 0.596], ["C", "4a", 0.4832, 0.0997, 0.4706], ["H", "4a", 0.0118, 0.5084, 0.1038], ["H", "4a", 0.0791, 0.4145, 0.8805], ["H", "4a", 0.0804, 0.0188, 0.4859], ["H", "4a", 0.1743, 0.0848, 0.1859], ["H", "4a", 0.1223, 0.3877, 0.3472], ["H", "4a", 0.1433, 0.1525, 0.792], ["H", "4a", 0.2793, 0.2795, 0.9469], ["H", "4a", 0.2969, 0.2904, 0.1651], ["H", "4a", 0.2977, 0.028, 0.813], ["H", "4a", 0.3077, 0.5024, 0.3105], ["H", "4a", 0.4306, 0.212, 0.3648], ["H", "4a", 0.4273, 0.3485, 0.0385], ["H", "4a", 0.4933, 0.2989, 0.717], ["F", "4a", 0.4316, 0.1583, 0.058]], "relaxed_in": "r²SCAN+rVV10", "starting_structure": "a measured one from the Crystallography Open Database"}, "values": {"host_band_gap_eV": 4.23, "stable_charges": [0, -1], "further_charges_may_be_stable": true, "transition_levels": [{"charges": "0/-1", "above_valence_band_eV": 2.5, "below_conduction_band_eV": 1.72}], "formation_energy_with_fermi_level_at_valence_band_top_eV": {"0": 1.03, "-1": 3.53}, "formation_energy_with_fermi_level_in_mid_gap_eV": 1.03, "growth_for_these_energies": {"chemical_potentials_from_elements_at_0_K_eV": {"O": -2.88, "F": -3.04}, "in_equilibrium_with": ["the phases into which the crystal would decompose, in its place", "elemental C", "solid CH₄ from the Materials Project", "solid HF from our own calculations", "solid (H₃O)(HF)₃F from the Materials Project"]}, "unpaired_electrons": {"0": 1, "-1": 0}, "capture_of_a_carrier": {"charge_before": -1, "captures": "hole", "zero_phonon_line_eV": 2.5, "relaxation_energy_eV": 0.2, "mean_phonon_energy_meV": 122, "huang_rhys_factor": null, "classical_barrier_to_nonradiative_capture_eV": null, "emission_peak_if_radiative_eV": 2.31, "emission_width_at_300_K_eV": 0.37}}, "ground_state": {"method": "r²SCAN+rVV10", "program": "our DFT code", "energy_above_hull_meV_per_atom": 170, "magnetic_order": "none"}, "notes_on_the_results": {"notes": ["Aligned by the mean electrostatic potential, HSE06's valence-band top lies 0.38 eV below r²SCAN+rVV10's, and its conduction-band bottom 0.39 eV above r²SCAN+rVV10's, whose gap is 3.45 eV with the supercell's settings. Unless it is said below, a deep level stays put while those edges move, so its depth changes by that edge's shift.", "At a charge of −1, it has 1 C at 1.27 Å, where F had 1 C at 1.36 Å. At a charge of 0, with one unpaired electron and 40% of the atoms' spin on one C and one O, it has 1 C at 1.24 Å, where F had 1 C at 1.36 Å.", "By these energies the crystal can't form from F₂ and H₂ at 1000 K and 1 bar (−1.09 eV for F and −0.71 eV for H), so, of the growths that its competing phases allow, the one that needs the least of those gases is taken, whether or not it is the best. These energies put the crystal 170 meV per atom above its competing phases of other formulas, so it is taken as level with them, which narrows the chemical potentials' range or fixes them.", "Where a closed shell's last filled and first empty orbitals lay close in energy and were at least partly localised, our DFT code relaxed it in r²SCAN+rVV10 both without spin and as a triplet. For the charge of +1, where they lay 0.06 eV apart, the triplet puts a hole into the valence band, and so isn't counted as a state of the defect; its total energy is 0.17 eV higher than the closed shell's. No state with opposed spins and no net moment was sought.", "For the charge of +1 the higher spin is passed over only for how its spread carriers are counted. With the true, wider gap the defect might hold them otherwise than in r²SCAN+rVV10, and that spin might then be the lower. So the energy at a charge of +1 turns on that, and isn't settled.", "At a charge of −1 the defect can capture a hole from the valence-band top, which frees 2.50 eV. The atoms then move, by 2.3 amu^½ Å in mass-weighted distance, and give 0.20 eV to phonons, so the emission peaks at 2.31 eV. Of that relaxation, 0.03 eV is the correction for the cell's size, mostly for the ions' polarisation beyond it. The motion and its forces are only those within the cell. By the forces that set off that motion, the phonons' mean energy is 122 meV. That makes the band 0.36 eV wide at half its height in the cold, and 0.37 eV at 300 K. The classical barrier to capture and the Huang–Rhys factor are too sensitive to the small forces that were left on the initial structure to be given. Any error in HSE06's gap passes into these energies. Stiff modes rule the phonons' mean energy, and far softer ones the atoms' motion, so a Huang–Rhys factor made from that energy couldn't be trusted. In our tests in GaN, this method's emission peaks were 0.15 to 0.9 eV too low.", "At a charge of +1 at least one starting structure didn't settle, or rearranged the whole cell, and is left out.", "This method gives each carrier all of its band edge's move from r²SCAN to HSE06, or none of it, though a carrier may really take a part. Carriers that several atoms near the defect share are given none, which may leave the calculated state too low at a charge of 0. Carriers in a wide orbital are given all of it, which raises the calculated state by 0.8 eV at a charge of +1, and may be too much. So the energy at a charge of +1 turns on that, and isn't settled.", "With the Fermi level less than 0.69 eV below the conduction-band bottom its energy is below zero, so it would form until it had pushed the Fermi level back. No growth is in equilibrium with so unstable a crystal. Its own atoms' chemical potentials are on average 0.17 eV higher than those that are used, and one element's may be many times that, which would shift the formation energies, but not the levels.", "Only the nearest neighbours are listed, so longer bonds may be left out. HSE06 often makes so wide a gap too narrow, by a few tenths of an eV or, in the widest, by over 2 eV, so levels may lie further from one edge or both than is given, and one just inside the true gap may be missed. The edges' error also passes into the formation energies of charged states, and of those with a shallow or localised carrier.", "At one or more charges, the potentials at the distant atoms, on which the correction for the supercell's size is aligned, disagree among themselves. So that correction is unusually uncertain there, and the values that it's likeliest to spoil aren't given.", "The remaining notes are on the crystal's structure and ground state.", "Its volume ends 6% smaller than in the measured structure from which it began. The calculation leaves out thermal and zero-point expansion."]}, "run_times": {"this_property": ["Our DFT code, r²SCAN single point, 2 runs (58 atoms): 8 s (3×3×3 k-mesh) and 33 s (90 k-points) on 16 vCPUs.", "Our DFT code, r²SCAN single point with band energies, 3 runs (58 atoms): from 10 s (36 k-points, bands at 4 k-points) to 32 s (3×3×3 k-mesh, bands at 65 k-points) on 16 vCPUs (AMD EPYC), summing to 56 s.", "Our DFT code, HSE06 single point with band energies (58 atoms, 12 k-points, bands at 2 k-points): 2.3 min on 16 vCPUs (AMD EPYC).", "Our DFT code, r²SCAN DFPT Γ-point phonons, permittivity and Born charges with their ground state (58 atoms, 3×3×3 k-mesh, further k-points of its own for the field's response): 3.0 min on 16 vCPUs (AMD EPYC).", "pydefect, finite-size charge corrections, 11 runs: 2 to 5 s each on 4 vCPUs, summing to 29 s.", "Our DFT code, r²SCAN+rVV10 relaxation of a supercell's atoms, to compare its spins, 2 runs (116 atoms, 1 k-point): 75 s (3 steps) and 4.6 min (spin-polarised, 5 steps) on 4 vCPUs (Intel Xeon).", "Its runs, timed or not, include those on the perfect crystal, and any on an element, but not those behind its hull of competing phases."]}}